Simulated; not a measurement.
{"formula": "SrLa2As3", "space_group": "P-3m1", "property": "optical response and colour of a metal", "method": {"name": "r²SCAN+rVV10", "program": "dft", "known_error": "In our tests on 21 metals, its reflectance near 633 nm missed the measured one by 4 percentage points in the median, but by 19 to 28 in copper, TiN and AuAl₂, and in an earlier test by 38 in VN."}, "notes": ["The spectrum is that of independent particles, without local fields or spin–orbit coupling. The free electrons' damping isn't calculated, but taken as 0.1 eV. The transitions between bands are smeared by 0.1 eV, and their lifetimes, which would smooth peaks and dips, are left out.", "A reflectance is a flat surface's at normal incidence, and the colour is that of its mirror reflection in daylight. They and ε are means over polarisations. The film is free-standing and has that mean ε, and the sunlight is AM1.5G. The sphere is far smaller than the wavelength, and a value for a range is a mean over photon energy. The dip is the lowest clear local minimum from 390 to 750 nm, and its place is only rough.", "r²SCAN+rVV10 misplaces the f levels of La, so the transitions from or to them are unreliable.", "The lowest plasmon is taken as the first energy at which ε₁ rises through zero with an ε₂ under 2, or under 5 if that zero is sharp. The strongest peak of energy loss can lie far higher. Over 8 eV ε₁ often grazes zero, so the plasmon can be many eV wide, and another zero could have counted. Its energy hasn't been tested against measurement."], "structure": {"cell": {"a": 4.395, "c": 10.79}, "sites": [["Sr", "1a", 0, 0, 0], ["La", "2d", "1/3", "2/3", 0.3319], ["As", "1b", 0, 0, 0.5], ["As", "2d", "1/3", "2/3", 0.8214]], "relaxed_in": "r²SCAN+rVV10", "starting_structure": "a calculated one from the Alexandria database"}, "values": {"unscreened_plasma_energy_of_free_electrons_eV": 2.63, "least_unscreened_plasma_energy_over_polarisations_eV": 2.14, "polarisation_of_plasmon_and_onset": "across c", "lowest_plasmon_eV": 10.49, "interband_onset_eV": null, "reflectance_percent": {"450 nm": 26, "550 nm": 21, "633 nm": 24, "650 nm": 25}, "permittivity_at_633_nm": {"ε1": 3.2, "ε2": 5.2}, "dip_in_reflectance": {"wavelength_nm": 550, "reflectance_percent": 21}, "interband_ε2": {"0.5 eV": 36, "0.75 eV": 14, "1 eV": 5.7, "1.25 eV": 4.0, "1.5 eV": 5.5, "2 eV": 4.9, "3 eV": 5.6, "5 eV": 7.1}, "colour_CIELAB": {"L*": 55, "a*": 4, "b*": -5, "C*": 7}, "sunlight_absorbed_by_an_opaque_piece_percent": 66, "daylight_through_a_10_nm_film_percent": 63, "width_of_hyperbolic_range_eV": 0.0, "absorption_of_a_small_sphere_in_water_um2_per_um3": {"400 to 700 nm": 14, "700 to 1350 nm": 14}, "mean_interband_ε2_from_800_to_2500_nm": 11}, "ground_state": {"method": "r²SCAN+rVV10", "program": "dft", "energy_above_hull_meV_per_atom": 103, "magnetic_order": "none"}, "notes_on_the_results": {"notes": ["The free electrons' plasma energy is 2.63 eV (2.9 across c and 2.1 along c). The plasmon is given for light polarised across c, where the crystal conducts best. That polarisation's ε₁ first rises through zero at 1.21 eV, but with an ε₂ of 4.0 that is too damped to count as a plasmon. With such a loss a zero counts only if its width is under a fifth of its energy, and this one's width is 0.33 eV. The lowest zero that is sharp, or has little loss, is the plasmon at 10.49 eV.", "Up to 8 eV, the mean ε₂ of the transitions between bands has local peaks of 6.3 at 1.7 eV, 7.8 at 3.6 eV and 8.5 at 5.3 eV. For light polarised across c, the ε₂ of the transitions between bands is already over 1 at 0.3 eV, the lowest energy that is looked at, so no onset is given. A clear window, in which it stays under 1 just above the plasmon, is looked for only where the plasmon lies under 5 eV.", "At 633 nm, depending on the polarisation, it reflects 26% across c and 22% along c, a contrast of 3 points by the unrounded values.", "Between 0.5 and 5 eV, a small sphere of it in water absorbs with its most prominent peak at 1.12 eV, where its cross-section for each volume is 26 μm² per μm³ and ε is −2.5 + 4.0i for the polarisation that absorbs most. By 5 eV that cross-section has risen further, to 35. The sphere's plasmon needs ε₁ near −3.5 and a small ε₂."]}, "run_times": {"this_property": ["r²SCAN+rVV10 single point with independent-particle optics (6 atoms, 400 k-points, 118 bands, k·p interpolation between the k-points): 94 s on 4 vCPUs (Intel Xeon)."]}}